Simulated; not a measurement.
{"formula": "Ba2YGaTe5", "space_group": "Cmc2_1", "property": "point defect", "of": {"defect": "Y on Ga's site"}, "method": {"name": "HSE06 supercell at one k-point, with the atoms held where r²SCAN+rVV10 left them after a search in PBEsol, and corrected for its size", "program": "VASP 6.6.1, with our DFT code for the band gap and the permittivities, and pydefect 0.10.1 for the correction", "known_error": "This sort of defect wasn't checked systematically, but donors' levels deeper than 0.1 eV were 0.3 eV from measured ones on average, and anion vacancies' 0.5 eV."}, "notes": ["Charges from +2 to −2 were calculated, in a supercell of 54 atoms whose images lie 12.1 Å apart. There, at one mean-value k-point, away from Γ, VASP relaxed 16 defect structures with PBEsol, and then, with r²SCAN+rVV10, the best at each charge that the defect held. A relaxation stops, often at its first step in the second functional, once it is predicted to gain under 4 meV more in the first or 8 meV in the second, and that gain is counted. One that runs out of steps may have up to 50 meV left. The size correction (after Kumagai and Oba) uses a static permittivity of 13.4 to 14.4 by axis.", "An electron that might trap itself beside it wasn't sought. Only the nearest neighbours are listed, so longer bonds may be left out.", "The remaining notes are on the crystal's structure and ground state.", "Without spin–orbit coupling, a narrow gap in r²SCAN+rVV10 of a compound of Sb, Te, Hg or Tl can be too wide as well as too narrow.", "With spin–orbit coupling a gap in r²SCAN+rVV10 is usually too narrow, so it needn't be nearer the real one than the gap without."], "values": {"host_band_gap_eV": 1.08, "stable_charges": [0], "transition_levels": []}, "structure": {"cell": {"a": 4.467, "b": 20.16, "c": 14.149}, "sites": [["Ba", "4a", 0, 0.1215, 0], ["Ba", "4a", 0, 0.1268, 0.3612], ["Y", "4a", 0, 0.204, 0.6625], ["Ga", "4a", 0, 0.4405, 0.2609], ["Te", "4a", 0, 0.0439, 0.653], ["Te", "4a", 0, 0.2969, 0.0175], ["Te", "4a", 0, 0.3126, 0.3168], ["Te", "4a", 0, 0.3518, 0.6795], ["Te", "4a", 0, 0.4984, 0.9207]], "relaxed_in": "r²SCAN+rVV10", "starting_structure": "a measured one from the Crystallography Open Database"}, "ground_state": {"method": "r²SCAN+rVV10", "program": "our DFT code", "energy_above_hull_meV_per_atom": 0, "magnetic_order": "none"}, "notes_on_the_results": {"notes": ["VASP then ran HSE06 on one of the defect's structures and on the perfect cell, with the atoms held. Those are the states that were stable in r²SCAN or might become so, and the hybrid hasn't tested any other charge. The valence-band top is the perfect cell's highest level, moved by r²SCAN's step from its k-point to the true top, and the gap of 1.1 eV is HSE06's by our DFT code. These values leave out spin–orbit coupling, which narrows the ground state's gap by 0.23 eV.", "The defect is neutral at every Fermi level, with no level found in the gap. No positive state was found to be stable in the gap. No negative state was found to be stable in the gap.", "Counting from the valence-band top, the study from r²SCAN+rVV10's energies, in the same gap, has no level in the gap.", "At a charge of 0, it has 5 Te at 2.91 to 3.39 Å, where Ga had 4 Te at 2.58 to 2.72 Å, and lies 0.7 Å off the site."]}, "run_times": {"this_property": ["Our DFT code, r²SCAN single point (18 atoms, 20 k-points): 29 s on 4 vCPUs (AMD EPYC).", "Our DFT code, r²SCAN single point (18 atoms, 81 k-points): 22 s on 16 vCPUs (AMD EPYC).", "Our DFT code, r²SCAN single point with band energies, 2 runs (18 atoms, 40 k-points): 23 s (bands at 16 k-points) and 54 s (bands at 66 k-points) on 16 vCPUs (AMD EPYC).", "Our DFT code, r²SCAN single point with band energies (18 atoms, 40 k-points, bands at 4 k-points): 37 s on 4 vCPUs (AMD EPYC 9R45).", "Our DFT code, HSE06 single point with band energies (18 atoms, 24 k-points, bands at 1 k-point): 4.0 min on 32 vCPUs (AMD EPYC).", "Our DFT code, r²SCAN DFPT Γ-point phonons, permittivity and Born charges with their ground state (18 atoms, 81 k-points, further k-points of its own for the field's response): 16 s on one H100 GPU.", "pydefect, finite-size charge corrections, 17 runs: 2 to 6 s each on 4 vCPUs, summing to 56 s.", "Its runs, timed or not, include those on the perfect crystal, and the semilocal search for the defect's structures."]}}